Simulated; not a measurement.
{"formula": "Cs2Sc2USe6", "space_group": "C2/m", "property": "band gap", "method": {"name": "HSE06, without phonons or spin–orbit coupling", "program": "dft", "known_error": "We have no test on such magnets, and in our tests on four magnetic dioxides of actinides HSE06 missed the measured gap by 0.3 eV on average."}, "notes": ["Whether the gap is direct is judged in the zone of the magnetic cell, which is twice as large as the crystal's primitive cell and folds its bands.", "Spin–orbit coupling, which is left out, splits a partly filled f shell, and may change this gap markedly.", "The remaining notes are on the crystal's structure and ground state.", "A partly filled 5f shell has several states in r²SCAN, and a calculation can end in one that is up to 0.1 eV per atom above the lowest, with another gap and another ranking of the magnetic orders.", "The ground state's moments on uranium are the spins alone, without the orbital moments that spin–orbit coupling brings. The real moments on uranium, and their order, may be quite different, or they may vanish.", "r²SCAN puts the filled 5f levels of uranium too high and the empty ones too low, so the real gap may be much wider than r²SCAN's.", "r²SCAN+rVV10 can choose the wrong magnetic order, or give one to a crystal that really has none."], "caution": "The crystal's structure or ground state is in some doubt; see the notes after the results.", "values": {"band_gap_eV": 2.59, "gap_type": "direct", "least_direct_gap_eV": 2.59, "band_gap_with_spin_orbit_eV": null}, "structure": {"cell": {"a": 6.964, "b": 12.02, "c": 8.744, "beta": 104.99}, "sites": [["Cs", "4g", 0, 0.166, 0], ["Sc", "4h", 0, 0.3343, 0.5], ["U", "2c", 0, 0, 0.5], ["Se", "4i", 0.2883, 0, 0.3199], ["Se", "8j", 0.2314, 0.1711, 0.6785]], "relaxed_in": "r²SCAN+rVV10", "starting_structure": "a calculated one from the Alexandria database"}, "ground_state": {"method": "r²SCAN+rVV10", "program": "dft", "energy_above_hull_meV_per_atom": 0, "band_gap_eV": 0.86, "band_gap_with_spin_orbit_eV": 0.72, "magnetic_order": "antiferromagnetic", "kind_of_order_is_decided_in_this_method": false}, "notes_on_the_results": {"notes": ["HSE06 with spin–orbit coupling isn't set up here for magnets. The change that the coupling makes in r²SCAN+rVV10 would leave a gap of 2.45 eV, but what it does to this partly filled shell there needn't hold in HSE06.", "The remaining notes are on the crystal's structure and ground state.", "The magnetic order is undecided, since the orders that were compared may have ended in different structures or states.", "The ground state's band edges weren't searched for again with spin–orbit coupling, so its gap with that may be too wide."]}, "run_times": {"this_property": ["HSE06 single point with band energies, with its SCF unconverged, 2 runs (22 atoms, 12 k-points, bands at 8 k-points, spin-polarised): 4.8 to 7.7 min each on 32 vCPUs (Intel Xeon).", "PBEsol+U single point, 2 runs (22 atoms, 6 k-points, spin-polarised): 47 s to 7.5 min each on 4 vCPUs (Intel Xeon).", "PBEsol+U search for the lowest filling of the orbitals (22 atoms, 6 k-points, spin-polarised, light settings): 12 min on 4 vCPUs (Intel Xeon).", "HSE06 single point with band energies (22 atoms, 12 k-points, bands at 8 k-points, spin-polarised): 63 min on 32 vCPUs (Intel Xeon).", "Together these used 42 vCPU-hours."]}}